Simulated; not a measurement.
{"film": "amorphous InGaZnO₄ (cooled at 270 K/ps)", "defect": "an oxygen vacancy", "method": "Plane-wave PAW DFT in VASP 6.6.1, with the potentials In_d, Ga_d_GW, Zn, O and H, at 450 eV, in a periodic amorphous cell of about 72 metal atoms, made self-consistent at the one k-point (¼, ¼, ¼). Each run begins with a rough one in PBEsol, which in a charged cell gives a BRMIX warning, as it starts from neutral atoms. Every run is a single point at a structure that r²SCAN relaxed in our DFT code, in a cell that a learned potential had quenched. A defect's structure is a minimum from a search about one site. It needn't be the lowest there, nor its charge the stable one. The cell has one defect for about 100 O, and a uniform background cancels any charge. Its O are matched to the perfect film's by the least movement, which also names any vacant site, and a distance from the defect is from the nearest of that site and its H. r²SCAN and LAK are meta-GGAs, and HSE06 is a screened hybrid. A shift is a core electron's binding energy, as XPS sees it, less its element's mean in the perfect cell. An initial-state shift has no hole, and is that of the depth of r²SCAN's 1s level, for the metals too. A shift with the hole comes from the cost in total energy of taking an electron from one atom's O 1s, In 3d, Ga 2p or Zn 2p shell and out of the cell, while the valence electrons relax, without spin, and the atoms and the other core electrons are held. That cost less the 1s level's depth is set against its mean over eight O, or two atoms of that metal, drawn at random from the perfect cell, and the difference is added to the initial-state shift. A defect's cell is aligned with the perfect one on the levels of the half of the atoms that lie furthest from the defect. The atoms described are any hydroxyl's O, the nearest metal to any H on metal and, where electrons are trapped, the nearby metal or pair of metals whose spheres gain most s electrons in r²SCAN. Beside an H, those must also match the metals that hold the electrons in our DFT code. If that leaves no O or no metal, the most changed one is added, which is that within 4 Å whose 1s level the defect moves most, up or down. In, Ga and Zn count as bonded to O within 2.65, 2.35 and 2.5 Å, and to H within 2.45, 2.2 and 2.25, and H to O within 1.3.", "film's_making": "The film is modelled by 8 cubic, periodic and stoichiometric cells of 168 atoms, with no surface and no hydrogen of their own. A learned potential cooled each from a melt, at 270 K/ps from 1,900 to 700 K, at no pressure. r²SCAN relaxed the cells to zero pressure, though a cube keeps a shear stress of about 1 GPa, and aged them: it put a vacancy (neutral, and +2) or a proton at each O, or a hydride beside each metal atom, relaxed, undid that and relaxed again, and kept any form that was over 0.04 eV lower with no O–O or metal–metal bond. A wider search can still find lower ones. A sputtered or ALD film isn't made so, and its structure may differ.", "known_errors": "An initial-state shift can have the wrong sign beside a defect: in our first 450 or so defects, r²SCAN's hole added 0.4 to 1.0 eV at a hydroxyl, and took 0.3 to 1.0 eV from a metal with trapped electrons, 0.2 ± 0.1 from a hydride's metal and 0.1 ± 0.2 from an O beside a vacancy. Beside a charged defect that was alone, with no free carriers, the shifts would be roughly 0.2 eV higher for each positive charge and lower for each negative one, which can be 100% of them, and that isn't added. The few drawn atoms leave the zero of the shifts with a hole unsure by about 0.04 eV, or 8% of a shift of 0.5 eV. In five defects' cells, a cutoff of 600 eV or four k-points moved r²SCAN's shifts by at most 0.01 eV, or 2% of their mean size. Between gases, such shifts were within about 5% of those of PySCF with all electrons, though each metal had only two or three gases. No larger cell was tried, and no second code has repeated a film.", "lab_check": "Against hydroxyls' measured O 1s shifts in eight crystalline hydroxides and oxyhydroxides, r²SCAN's were 14% (0.16 eV) off on average, mostly too small, which passes our bar of 25%. LAK's and HSE06's were 12% off. In amorphous InGaZnO₄, ZnGa₂O₄ and ZnAl₂O₄, seven separations of O 1s from a metal's line, less the same in that metal's own oxide, were 92% (0.23 eV) off in r²SCAN, which misses that bar, though the sources themselves scatter by 0.1 to 0.3 eV. The shifts of metal–metal bonds in GaSe and InSe had the right sign and were 33% too small, but are too few for a test. No shift at a vacancy or a hydride was checked.", "series": "XPS shifts: oxygen vacancies in amorphous InGaZnO₄ (cooled at 270 K/ps)", "cell": {"name": "cell 5, site 112", "atoms_with_no_defect": "In24 Ga24 Zn24 O96", "side_Å": 12.91, "film's_density_g/cm³": 5.75}, "charge": "0", "metals_about_the_vacant_site_in_the_perfect_film": "In2Ga", "atoms_within_4_Å_of_the_defect_or_described_below,_by_their_numbers_in_this_cell,_xyz_in_Å": "the vacant site: 0.00 0.00 0.00; In 4: -1.26 -0.98 -0.49; In 13: 0.15 0.69 1.67; O 109: -0.45 0.05 -2.15; Ga 39: 0.27 1.75 -1.65; O 84: -2.86 0.32 0.03; O 117: 2.05 -2.18 -0.55; O 78: 0.76 2.99 -0.30; O 156: -1.55 2.31 -1.39; O 163: -0.84 -3.03 0.12; O 147: -1.20 2.25 2.24; Ga 34: 2.56 -2.07 1.18; O 115: 1.01 -0.18 3.39; O 79: 1.76 1.55 -2.66; O 81: 1.93 2.16 2.23; O 74: 3.39 -0.46 1.30; In 19: -1.39 3.45 0.45; Zn 49: 0.72 -3.53 -1.18; O 89: -2.81 -2.07 -1.50; O 97: 1.33 -2.77 2.38; Ga 28: -1.60 0.36 -3.54; Ga 38: 2.38 3.06 0.67", "about_this_form": ["The perfect film here is a lower form of the cell, to which the search for this defect led, though the drawn atoms are the first form's.", "The film doesn't go back once this defect is undone, so its changes include a lasting rearrangement."], "atoms": [{"line": "O 1s of atom 163", "is": "the most changed O within 4 Å", "neighbours_(and_how_many_O_each_metal_has)": "Zn at 1.93 Å (4 O), Zn at 2.09 Å (4 O), In at 2.18 Å (4 O), In at 2.23 Å (6 O)", "from_the_defect_Å": 3.15, "in_the_perfect_film": "Zn at 1.92 Å (4 O), In at 2.08 Å (6 O), In at 2.09 Å (5 O)", "moved_from_there_Å": 0.56, "initial-state_shift_in_r²SCAN_eV": 0.2, "of_which_the_change_from_the_perfect_film_eV": 0.55, "shift_with_the_hole_eV": {"r²SCAN": -0.14, "LAK": -0.19, "HSE06": -0.18}}, {"line": "In 3d of atom 13", "is": "a metal with a share of the trapped electrons", "neighbours": "O at 2.11, 2.14 and 2.37 Å; nearest metal In at 3.08 Å", "from_the_defect_Å": 1.81, "in_the_perfect_film": "O at 2.05, 2.06, 2.06, 2.25 and 2.49 Å; nearest metal Ga at 3.15 Å", "moved_from_there_Å": 0.35, "s_electrons_gained_in_r²SCAN": 0.18, "initial-state_shift_in_r²SCAN_eV": 0.49, "of_which_the_change_from_the_perfect_film_eV": 0.34, "shift_with_the_hole_eV": {"r²SCAN": -0.11, "LAK": -0.11, "HSE06": -0.14}}, {"line": "In 3d of atom 4", "is": "a metal with a share of the trapped electrons", "neighbours": "O at 2.12, 2.13, 2.14 and 2.18 Å; nearest metal In at 3.08 Å", "from_the_defect_Å": 1.67, "in_the_perfect_film": "O at 2.08, 2.13, 2.17, 2.18, 2.24 and 2.48 Å; nearest metal Ga at 3.11 Å", "moved_from_there_Å": 0.77, "s_electrons_gained_in_r²SCAN": 0.07, "initial-state_shift_in_r²SCAN_eV": 0.3, "of_which_the_change_from_the_perfect_film_eV": 0.83, "shift_with_the_hole_eV": {"r²SCAN": -0.17, "LAK": -0.21, "HSE06": -0.18}}], "other_atoms_within_4_Å": {"columns": "the atom (and its neighbours), its distance from the defect in Å, its initial-state shift in r²SCAN, and the change in that from the perfect film, in eV", "rows": ["O 109 (InGa2) 2.20 0.43 0.54", "Ga 39 (4 O, was 5 O) 2.42 0.61 0.90", "O 84 (In2Zn) 2.88 -0.32 0.07", "O 117 (InGaZn) 3.04 -0.05 0.10", "O 78 (InGa2, was In2Ga2) 3.10 0.61 0.38", "O 156 (In2Ga, was In3Ga) 3.11 0.10 0.07", "O 147 (In3Zn) 3.39 0.23 0.08", "Ga 34 (4 O) 3.50 -0.08 0.15", "O 115 (In2GaZn) 3.54 -0.08 0.06", "O 79 (GaZn2) 3.54 -0.06 0.33", "O 81 (In2GaZn) 3.66 0.14 -0.11", "O 74 (In2Ga) 3.66 -0.13 -0.02", "In 19 (6 O) 3.75 0.21 0.05", "Zn 49 (4 O) 3.79 -0.02 -0.05", "O 89 (In2Ga) 3.80 -0.53 0.43", "O 97 (InGa2Zn) 3.88 0.17 -0.01", "Ga 28 (4 O) 3.90 0.36 0.44", "Ga 38 (4 O) 3.94 -0.19 -0.04"]}, "initial-state_shifts_in_r²SCAN_of_the_cell's_95_O": {"mean_change_from_the_perfect_film_of_the_13_within_4_Å_eV": 0.19, "greatest_eV": {"here": 0.86, "at_the_same_sites_in_the_perfect_film": 0.9}, "number_over_+0.8_eV": {"here": 2, "at_the_same_sites_in_the_perfect_film": 1}}, "mean_seconds_for_one_hole_on_16_vCPUs,_with_the_last_two_starting_from_r²SCAN's_orbitals": {"the start in PBEsol": 262, "r²SCAN": 458, "LAK": 547, "HSE06": 2812}, "run_times": ["r²SCAN ground state, with core levels and field gradients, in VASP, 2 runs (167 to 168 atoms): 686 to 734 s each on 16 vCPUs (AMD EPYC, Intel Xeon).", "single points with a core hole in r²SCAN, then LAK, then HSE06, in VASP, 3 runs (167 atoms): 3,797 to 4,459 s each on 16 vCPUs (AMD EPYC, Intel Xeon).", "LAK ground state, with core levels and field gradients, in VASP (167 atoms): 752 s on 16 vCPUs (AMD EPYC).", "HSE06 ground state, with core levels and field gradients, in VASP (167 atoms): 3,138 s on 16 vCPUs (Intel Xeon)."]}